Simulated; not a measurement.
{"formula": "Ca2SnO2Se2", "space_group": "C2/m", "property": "refractive index and optical absorption", "method": {"name": "r²SCAN by independent particles, moved to HSE06's gap, without excitons, local fields, phonons or spin–orbit coupling", "program": "dft", "known_error": "In our tests on 54 crystals with direct gaps over 1.2 eV, it missed the refractive index measured below the gap by 3% on average, while Abbe numbers were about a quarter too high, and absorption near the edge was often only half the measured."}, "notes": ["The onsets share the error of HSE06's gap. In our tests on 150 semiconductors to which it gave 1 to 4 eV, HSE06 missed the measured gap by 0.3 eV on average, and was up to about 1 eV too narrow in ionic ones.", "Coordinates of k are in the reciprocal axes of the conventional cell.", "The remaining notes are on the crystal's structure and ground state.", "The gap in r²SCAN is typically 20 to 30% too narrow, by our tests."], "structure": {"cell": {"a": 11.909, "b": 3.818, "c": 7.106, "beta": 121.85}, "sites": [["Ca", "4i", 0.1965, 0, 0.7574], ["Sn", "2a", 0, 0, 0], ["O", "4i", 0.1886, 0, 0.0773], ["Se", "4i", 0.4398, 0, 0.6857]], "relaxed_in": "r²SCAN", "starting_structure": "a calculated one from the Alexandria database"}, "values": {"refractive_index_at_long_wavelengths": 2.35, "electronic_permittivity": 5.5, "refractive_index_at_589_nm": 2.48, "refractive_index_at_589_nm_by_polarisation": {"nearly perpendicular to the bc plane": 2.27, "at 7° from c": 2.55, "along b": 2.61}, "birefringence_at_long_wavelengths": 0.27, "birefringence_at_589_nm": 0.345, "abbe_number": null, "onset_of_direct_absorption_at_1_per_μm_eV": 3.15, "onset_above_band_gap_eV": 0.76, "onset_of_direct_absorption_at_10_per_μm_eV": 3.54, "direct_absorption_at_589_nm_per_μm": 0, "efficiency_of_an_ideal_solar_cell_0.5_μm_thick_by_direct_absorption_percent": 4.3}, "ground_state": {"method": "r²SCAN", "program": "dft", "energy_above_hull_meV_per_atom": 58, "magnetic_order": "none"}, "notes_on_the_results": {"notes": ["Every transition is moved up by 0.48 eV, which makes the least direct gap 2.52 eV, as in HSE06. The band gap in HSE06 is 2.39 eV, and without phonons nothing is absorbed between the two.", "The transition across r²SCAN's least direct gap, at the zone-boundary point k = (0.5, 0.5, 0), is forbidden or nearly so: its Kane energy 2|p|²/m is under 0.01 eV. The first transition at that point whose mean Kane energy is 1 eV or more lies 2.71 eV higher.", "Direct absorption that is under 1 per μm, but can still matter in a thick piece, begins at the least direct gap of 2.52 eV.", "Some polarisation reaches 1 per μm at 3.11 eV, and at 3.24 eV all of them do, a spread of 0.13 eV. The first polarisation lies along b and the last at 45° from c, 90° apart.", "Up to 10 eV, the mean ε₂, smoothed by 0.1 eV, has peaks of 4.5 at 4.1 eV, 6.0 at 5.3 eV and 12 at 6.7 eV.", "The mean index rises by 0.1258 from 656 to 486 nm, for an Abbe number of 11.8, which doesn't count, since the crystal absorbs at or near those wavelengths.", "Sunlight (AM1.5G) offers 7.7 mA/cm² above the band gap of 2.39 eV, of which a film 500 nm thick on a mirror, with no reflection at its front, absorbs 2.3 by direct transitions. With only the radiative loss of a perfect absorber with that gap, a film's efficiency would be 4.3%."]}, "run_times": {"this_property": ["HSE06 single point with band energies (7 atoms, 72 k-points, bands at 6 k-points): 11 s on 16 vCPUs (AMD EPYC).", "r²SCAN single point with independent-particle optics (7 atoms, 135 k-points, 77 bands, k·p interpolation between the k-points): 20 s on 4 vCPUs (AMD EPYC).", "r²SCAN single point with independent-particle optics (7 atoms, 135 k-points, 1 k-point for the optics, 22 empty bands): 7 s on 4 vCPUs (AMD EPYC).", "Together these used 4.7 vCPU-minutes."]}}